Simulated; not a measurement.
{"formula": "MgRh2SnO6", "space_group": "R3", "property": "Mössbauer parameters", "of": {"nucleus": "119Sn"}, "method": {"name": "r²SCAN", "program": "our DFT code", "known_error": "In our tests its isomer shifts missed 27 measured ones by 0.12 mm/s on average, and its splittings were typically a quarter off, and too large for tin(II)."}, "notes": ["The parameters are for atoms at rest. Velocities are for the γ ray of 23.87 keV. The splitting has the sign of eQVzz, for the excited level's tabulated quadrupole moment Q of −132 mb (Stone, IAEA, INDC(NDS)-0833, 2021).", "The isomer shift is against CaSnO₃ or SnO₂, from the density at the nucleus by a straight line that is fitted to the measured shifts of 27 sites. How well it ranks similar crystals hasn't been tested.", "Spin–orbit coupling is left out, which can move the gradients at and beside Sn. In our tests it moved some heavy elements' by next to nothing, and Bi's in Bi₂Se₃ by over half.", "The remaining notes are on the crystal's structure and ground state.", "In our tests on compounds of Rh, Ir, Pd, Pt or Au with oxygen or a halogen, the gap in r²SCAN was typically 30 to 50% narrower than HSE06's, which may itself be too wide."], "values": {"sites": {"Sn": {"isomer_shift_mm_per_s": 0.42, "quadrupole_splitting_mm_per_s": -0.43, "Vzz_1e21_V_per_m2": 5.22, "asymmetry": 0, "Vzz_axis": "along c"}}}, "structure": {"cell": {"a": 5.208, "c": 13.91}, "sites": [["Mg", "3a", 0, 0, 0], ["Rh", "3a", 0, 0, 0.2031], ["Rh", "3a", 0, 0, 0.7028], ["Sn", "3a", 0, 0, 0.5009], ["O", "9b", 0.0363, 0.6701, 0.2721], ["O", "9b", 0.0356, 0.3656, 0.7731]], "relaxed_in": "r²SCAN", "starting_structure": "a calculated one from the Alexandria database"}, "ground_state": {"method": "r²SCAN", "program": "our DFT code", "energy_above_hull_meV_per_atom": 19, "magnetic_order": "none"}, "repeats": [{"of": "a Mössbauer calculation", "report": ["Mössbauer parameters of ¹¹⁹Sn, by VASP in r²SCAN, for the crystal at rest and without moments. Every atom is held where it was in our DFT code's calculation of the quadrupole splitting.", "Sn: quadrupole splitting −0.39 mm/s, from Vzz = +4.68 along c and η = 0.", "Vzz is in 10²¹ V/m², and the splitting is for Q = −132 mb.", "Spin–orbit coupling is left out, which can move the gradients at and beside Sn.", "By ABINIT in r²SCAN, with every atom held where it was in our DFT code's calculation, the isomer shift of ¹¹⁹Sn is +0.45 mm/s at Sn. ABINIT freezes the core electrons, so it has a straight-line calibration of its own, which misses 27 measured sites by 0.12 mm/s on average.", "ABINIT's shift is for our DFT code's structure, and comes from a line of its own, fitted to nearly the same measured crystals. The number of sites follows from the structure, which the repeat holds, so it isn't checked."]}], "notes_on_the_results": {"notes": ["By Löwdin's projections, Sn's valence shell holds 0.89 s and 1.47 p electrons, of which the p orbital along the axis of Vzz holds 0.48 electrons, and the two across it 0.50 each on average. These counts move charge from anions to cations, so they compare only between sites with like neighbours, and to about 0.03 electron. In our tests an imbalance of under 0.2 electron followed the gradient poorly. In a few test crystals an s electron was worth about +3.6 mm/s of shift, and a p electron −0.4."]}, "run_times": {"this_property": ["Our DFT code, r²SCAN single point with electric field gradients (10 atoms, 7×7×7 k-mesh): 14 s on 4 vCPUs (AMD EPYC).", "Our DFT code, r²SCAN single point (10 atoms, 7×7×7 k-mesh): 16 s on 4 vCPUs (AMD EPYC).", "Together these used 2.0 vCPU-minutes."]}}